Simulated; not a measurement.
{"material": "amorphous B₅₆Si₄₄ oxynitride with 6% N", "nominal_atomic_percent": {"B": 20.97, "N": 3.75, "O": 58.79, "Si": 16.48}, "how_its_cells_were_made": "The learned potential PET-MAD-S 1.6 cooled 6 melts of about 102 atoms (starting temperature 4000 to 4500 K) at 110 to 120 K/ps, with its pressure corrected to DFT's, to 45% of their starting temperature, and then to 300 K in a few ps. VASP, in r²SCAN+rVV10 without spin, then relaxed each glass's atoms and volume at 0 K. Springs kept the hot anions from pairing. So fast a quench leaves more disorder than a real glass has, and the composition may really crystallise or unmix.", "cell": "Number 1 of 6. One cell's values scatter about the glass's.", "atoms_in_the_cell": {"B": 22, "N": 4, "O": 61, "Si": 17}, "structure": {"method": "A learned potential's quench, last relaxed in r²SCAN+rVV10 by our DFT code.", "cubic_cell_side_angstrom": 11.144, "positions_angstrom": {"B": [[6.89, 2.09, 7.46], [4.9, 4.86, 8.22], [5.22, 8.68, 6.54], [7.31, 9.35, 2.15], [8.47, 8.39, 8.5], [9.03, 3.46, 4.49], [10.57, 8.24, 9.84], [6.61, 7.47, 10.13], [10.44, 0.85, 7.42], [1.25, 7.56, 8.36], [10.43, 7.19, 0.66], [4.48, 4.31, 10.63], [3.06, 3.64, 7.46], [7.38, 4.38, 8.41], [8.57, 9.63, 4.03], [6.37, 6.61, 5.71], [2.73, 1.21, 7.02], [10.87, 4.3, 5.76], [1.24, 5.29, 7.41], [8.45, 7.91, 5.87], [0.92, 2.17, 5.97], [0.8, 2.96, 10.95]], "N": [[4.13, 4.57, 7.04], [9.46, 9.03, 9.39], [0.69, 3.32, 5.17], [1.88, 3.35, 2.39]], "O": [[5.54, 9.53, 5.5], [8.88, 2.12, 4.65], [8.38, 4.77, 9.26], [7.07, 1.31, 6.35], [7.69, 6.81, 5.5], [3.23, 4.31, 4.53], [1.43, 7.86, 3.64], [10.66, 2.52, 10.87], [2.02, 6.05, 1.69], [5.63, 5.64, 5.08], [4.93, 11.04, 3.35], [6.97, 9.67, 0.87], [7.0, 6.37, 10.84], [5.71, 7.42, 6.61], [11.0, 8.26, 0.02], [3.31, 2.3, 7.61], [2.05, 1.4, 5.82], [4.17, 4.83, 9.41], [8.57, 9.5, 2.64], [1.83, 8.8, 8.34], [4.34, 9.05, 7.5], [4.31, 10.02, 1.01], [8.36, 4.35, 0.73], [7.56, 3.26, 7.62], [7.3, 7.93, 9.04], [8.07, 10.81, 4.52], [6.06, 1.63, 8.46], [9.6, 6.43, 11.01], [1.83, 6.46, 7.81], [9.56, 4.26, 5.46], [8.01, 0.06, 9.07], [8.94, 1.97, 1.66], [1.8, 4.07, 7.71], [4.67, 1.49, 1.17], [10.57, 0.35, 8.68], [6.61, 2.97, 2.03], [0.13, 5.29, 6.63], [10.69, 6.89, 1.96], [3.88, 8.63, 3.71], [3.21, 6.71, 5.35], [1.11, 4.29, 11.05], [8.7, 8.27, 7.16], [9.52, 0.33, 6.56], [9.75, 0.04, 11.13], [1.81, 2.05, 0.14], [2.62, 0.56, 2.3], [0.8, 5.38, 3.81], [5.58, 3.52, 10.75], [6.37, 8.87, 3.04], [8.99, 8.64, 4.85], [8.69, 4.06, 3.31], [5.46, 8.1, 10.57], [5.58, 10.64, 9.96], [2.32, 9.16, 5.78], [2.81, 11.13, 7.58], [0.17, 1.13, 1.9], [0.06, 7.39, 8.98], [0.09, 1.89, 7.02], [6.24, 5.13, 8.28], [3.7, 4.49, 0.58], [6.94, 1.45, 10.99]], "Si": [[2.68, 8.07, 4.64], [10.15, 1.37, 0.79], [5.19, 9.54, 3.92], [1.67, 1.74, 1.75], [5.93, 2.37, 0.7], [2.2, 4.55, 1.12], [9.46, 10.72, 9.6], [4.07, 5.32, 5.49], [8.18, 3.35, 1.96], [0.92, 6.6, 2.76], [6.63, 0.66, 9.61], [5.54, 9.59, 0.04], [4.14, 0.19, 1.96], [8.34, 5.47, 10.73], [8.4, 0.87, 5.53], [2.81, 9.54, 7.29], [1.71, 4.02, 3.98]]}}, "density": {"method": "The volume that VASP's r²SCAN+rVV10 gave after the learned potential's quench.", "known_error": "It was 4% from the measured density (root mean square) in 45 oxide glasses and dense films.", "g_per_cm3": 2.1}, "thermal_conductivity": {"method": "Calculated by the harmonic theory of Allen and Feldman, in r²SCAN+rVV10 without spin, by our plane-wave PAW DFT code. That relaxed the cell's atoms again at its volume, to 0.003 eV/Å, and found its force constants by perturbation theory, at 500 eV and Γ. They were interpolated to 4×4×4 wavevectors, with the long-ranged forces of the Born charges. A mode's diffusivity sums its couplings to the others by the heat flux, and we gave that sum's delta function a Gaussian's standard deviation of 1.8 meV, which is four spacings of the lower half of the modes. The modes have Bose–Einstein statistics, and the structure is frozen at every temperature. Anharmonicity, the long free paths of sound waves, any electrons' heat and a film's interfaces are left out.", "known_error": "It usually reads low, and it failed its check on films. For about 55 bulk oxide glasses at room temperature, it gave a median 0.8 of the measured value, and 0.65 to 1.1 for eight in ten. About a quarter of those were measured as diffusivities, which we multiplied by our own heat capacities. For 19 oxide and nitride films the median was 0.8 too, but that range was 0.5 to 1.6, and it predicted the changes between one laboratory's films no better than assuming none. In–Zn and In–Ga–Zn oxides read 0.45 to 0.75, and no oxide of Hf or Zr could be checked. Other temperatures are nearly unchecked, and the cold values can be much lower still, as Si₃N₄'s was at 100 K.", "at_300_k_w_per_m_k": 0.683, "along_x_y_and_z_at_300_k_w_per_m_k": [0.621, 0.754, 0.675], "by_temperature_w_per_m_k": {"100 K": 0.327, "150 K": 0.451, "200 K": 0.547, "250 K": 0.622, "300 K": 0.683, "400 K": 0.775, "500 K": 0.838, "600 K": 0.883}}, "dielectric_response": {"method": "Perturbation theory in r²SCAN+rVV10 by our DFT code, on a shifted 2×2×2 mesh, with the ions' part from the harmonic modes at Γ. One soft mode can dominate that part in a cell.", "known_error": "These weren't themselves checked against measurements. In 356 oxide cells both constants were a median 2% above those of a method in VASP, whose static constant erred by about 25% against measured oxides. That one was 1.6 to 1.8 times too high for five of nine films with much La or Zr, and only 0.4 to 0.6 of the four highest measured constants, those of Nb₂O₅, SrTa₂O₆, LaLuO₃ and a bismuth borate.", "electronic_dielectric_constant": 2.22, "static_dielectric_constant": 3.69, "mean_born_charges_e": {"B": 2.21, "N": -1.88, "O": -1.56, "Si": 3.17}}, "run_times": ["r²SCAN+rVV10 relaxation, perturbation theory with a field and Allen–Feldman sums in our DFT code (104 atoms): 366 s on 16 vCPUs (AMD EPYC)."]}